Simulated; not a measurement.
{"formula": "CsSnI3", "space_group": "Pnma", "property": "the band gap in the modified Becke–Johnson potential, a semilocal stand-in for a hybrid", "method": {"name": "the mBJ potential, starting from the crystal as relaxed in r²SCAN+rVV10", "program": "VASP 6.6.1", "run_in": "mBJ", "in_general": "Tran and Blaha's potential (2009) is made for gaps. It is self-consistent on the ground state's structure and magnetic order, without spin–orbit coupling. In our tests against measured gaps, it erred by 0.2 eV without bias for 29 common s–p semiconductors, where r²SCAN was 0.55 too low. mBJ averaged 0.7 too low for wide-gap insulators, 0.4 for empty d shells and 1.3 for copper(I). Open d shells can be far off. VASP gives the potential and its levels, and our own scripts find the band edges.", "caveats": ["The authors of mBJ fitted its two parameters to the measured band gaps of 23 solids, and this crystal may have been among them.", "Two forms have this group. This is the black perovskite, and the yellow form is calculated apart."]}, "structure": {"cell": {"a": 8.816, "b": 12.326, "c": 8.381}, "sites": [["Cs", "4c", 0.07, 0.25, 0.526], ["Sn", "4a", 0, 0, 0], ["I", "4c", 0.0018, 0.25, 0.0623], ["I", "8d", 0.1992, 0.5311, 0.3055]], "relaxed_in": "r²SCAN+rVV10", "starting_structure": "a calculated one from the Materials Project"}, "values": {"band_gap_in_mBJ_in_eV": 1.0, "excess_of_the_least_direct_gap_over_the_band_gap_in_mBJ_in_eV": 0}, "notes_on_the_results": {"notes": ["Band gap in mBJ, by VASP, on the structure that r²SCAN+rVV10 gave: 1.00 eV, direct, at Γ.", "The potential's strength c, which follows from the cell's mean of |∇ρ|/ρ, is 1.26. Becke and Johnson's own potential has c = 1.", "Band gap in r²SCAN+rVV10 itself, by our DFT code in the ground state: 0.81 eV, direct, at Γ."]}, "run_times": {"this_calculation": ["VASP, mBJ ground state and band-edge search (20 atoms, 24 k-points): 22 min on 16 vCPUs (AMD EPYC)."]}}